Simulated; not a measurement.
{"formula": "Ba2Pt4GaGe3", "space_group": "P-4m2", "property": "electric field gradients and quadrupole couplings", "method": {"name": "r²SCAN", "program": "dft", "known_error": "These runs use's own PAW data, which differ from the ground state's."}, "notes": ["The gradients are for atoms at rest. Vzz is the tensor's principal value of largest size. A coupling is the size of eQVzz/h, for the isotope's tabulated quadrupole moment Q (Stone, IAEA, INDC(NDS)-0833, 2021). A site's number counts its element's sites in the structure's order.", "Spin–orbit coupling is left out, which can move the gradients at and beside Pt. In our tests it moved some heavy elements' by next to nothing, and Bi's in Bi₂Se₃ by over half."], "caution": "Some of these results are doubtful; see the notes after them.", "values": {"sites": {"Ba": {"Vzz_1e21_V_per_m2": 1.74, "asymmetry": 0.91, "isotope": "137Ba", "quadrupole_coupling_size_MHz": 9.93, "highest_NQR_line_MHz": 5.6}, "Pt1": {"Vzz_1e21_V_per_m2": 14.2, "asymmetry": 0.0, "Vzz_axis": "along c"}, "Pt2": {"Vzz_1e21_V_per_m2": 13.9, "asymmetry": 0.0, "Vzz_axis": "along c"}, "Pt3": {"Vzz_1e21_V_per_m2": 14.9, "asymmetry": 0.35, "Vzz_axis": "at right angles to c"}, "Ga": {"Vzz_1e21_V_per_m2": null}, "Ge1": {"Vzz_1e21_V_per_m2": -6.05, "asymmetry": 0.0, "isotope": "73Ge", "quadrupole_coupling_size_MHz": 28.7, "highest_NQR_line_MHz": 4.78}, "Ge2": {"Vzz_1e21_V_per_m2": -0.88, "asymmetry": 0.59, "isotope": "73Ge", "quadrupole_coupling_size_MHz": 4.18, "highest_NQR_line_MHz": 0.677}}}, "structure": {"cell": {"a": 4.516, "c": 10.266}, "sites": [["Ba", "2g", 0, 0.5, 0.2524], ["Pt", "1a", 0, 0, 0], ["Pt", "1b", 0.5, 0.5, 0], ["Pt", "2g", 0, 0.5, 0.6215], ["Ga", "1c", 0.5, 0.5, 0.5], ["Ge", "1d", 0, 0, 0.5], ["Ge", "2g", 0, 0.5, 0.8807]], "relaxed_in": "r²SCAN", "starting_structure": "a calculated one from the Alexandria database"}, "ground_state": {"method": "r²SCAN", "program": "dft", "energy_above_hull_meV_per_atom": 52, "magnetic_order": "none"}, "notes_on_the_results": {"notes": ["In 10²¹ V/m², Vzz comes out as +0.14 (asymmetry 0.00) at Ga. That isn't given as a value, since it changes much with the k-points.", "By Löwdin's projections in the DFT code, Pt1's d orbitals hold 9.02 electrons, and dxy + dx²−y² − (dxz + dyz)/2 − dz² is −0.07, with z along the axis of Vzz; Pt2's d orbitals hold 9.02 electrons, and dxy + dx²−y² − (dxz + dyz)/2 − dz² is −0.06, with z along the axis of Vzz; Pt3's d orbitals hold 9.01 electrons, and dxy + dx²−y² − (dxz + dyz)/2 − dz² is +0.03, with z along the axis of Vzz. These counts move charge from anions to cations, so they compare only between sites with like neighbours, and to about 0.03 electron. A positive imbalance makes Vzz more positive, but uneven p orbitals, which aren't counted, often outweigh it.", "The gradient at Pt1, Pt2 and Pt3 is what is left of large parts that cancel.", "At Ba, Ge1 and Ge2, a coarser mesh of k-points may change the gradient by up to a quarter, or by 0.04 × 10²¹ V/m² where it is small.", "We haven't compared a gradient at Pt1, Pt2 and Pt3 with measurement, so the known error doesn't cover it.", "Where the asymmetry is near 1, Vzz's sign and axis say little."]}, "run_times": {"this_property": ["r²SCAN single point with electric field gradients (10 atoms, 1,960 k-points): 2.8 min on 4 vCPUs (Intel Xeon).", "r²SCAN single point with electric field gradients on a coarser k-mesh as a check (10 atoms, 968 k-points): 67 s on 4 vCPUs (Intel Xeon).", "r²SCAN single point (10 atoms, 432 k-points): 46 s on 4 vCPUs (AMD EPYC).", "Together these used 19 vCPU-minutes."]}}